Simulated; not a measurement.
{"reaction": "Mg(iPr)2 → MgH(iPr) + propene", "what": "β-Hydride elimination from iPr in diisopropylmagnesium, in the gas", "ligands": {"iPr": "isopropyl"}, "about": "Each species is calculated as one uncharged molecule in vacuum, in its lowest form found, whatever its form in a real solid, liquid or vapour. Molecules are chosen to fill series, and some have never been made.", "series": ["β-Hydride elimination from iPr in M(iPr)2, in the gas", "β-Hydride elimination from X in MgX2, in the gas"], "method": {"program": "The DFT code, in Gaussian basis sets, with all electrons and scalar relativity (X2C).", "structures": "Shapes, conformers and spins were searched with the learned potential OrbMol-v2. The lowest few of each spin were then relaxed in PBE0-D3(BJ), which also gave the harmonic vibrations. That used x2c-TZVPPall on C and H, and the energies' basis on other atoms.", "energies": "Single points on those structures, each with a search for lower electronic states, in x2c-TZVPPall (quadruple zeta from K on) with added diffuse functions, and with no counterpoise correction. Open shells are unrestricted, and so is a singlet where that lowers it. Each species has the spin that is lowest in ωB97M-V, which is the main method. ωB97M(2) is a double hybrid.", "CCSD(T)": "On restricted Hartree–Fock orbitals, in x2c-TZVPPall, plus MP2's change on going to x2c-QZVPPall with added diffuse functions. Hf to Hg instead have cc-pwCVTZ-PP and cc-pwCVQZ-PP, with core potentials. The valence is correlated, with any shells just under it, and the rest is frozen. It isn't extrapolated to a complete basis.", "thermal_terms": "An ideal gas at 1 bar, of rigid rotors with PBE0-D3(BJ)'s unscaled harmonic vibrations. The entropy of modes under about 100 cm⁻¹ is damped by Grimme's formula. Only one conformer counts, so entropies and free energies of floppy molecules are rough. All the methods share these terms, and the spin–orbit shift.", "charges_and_bond_orders": "Intrinsic charges and spin populations come from the DFT code's own form of intrinsic atomic orbitals, and bond orders are Wiberg–Mayer indices in similar orbitals.", "spin_orbit_coupling": "Only degenerate radicals' first-order lowering is counted, from their PBE0 orbitals, or for a free atom from the DFT code's built-in PBE atom."}, "check_against_measurements": "This kind of step is unchecked, as the check had no such case. On 16 measured enthalpies of reductive elimination (of H2, CH4, SiH4 or a halogen, mostly from groups 13 and 14), ωB97M-V is off by a mean of 11 kJ/mol (3.7%), and passes the marks that were set beforehand.", "check_of_the_search": "Of 139 random reactions that were searched again, with 2.5 times the effort and other random starts, 0 of 263 species and 2 of 32 saddles came out over 4 kJ/mol lower. The largest fall in a barrier was 41 kJ/mol (13%). The reaction enthalpies moved by a mean of 0.1 kJ/mol (0.04%). That leaves out 1 whose repeat hadn't ended.", "products_less_reactants": {"enthalpy_at_298_K_kJ_per_mol": {"ωB97M-V": 70.0, "PBE0-D3(BJ)": 83.8, "r²SCAN-D4": 74.1, "ωB97M(2)": 73.5, "CCSD(T)": 72.6}, "agreement": "The 5 values agree on its sign. They span 14 kJ/mol, or 20% of ωB97M-V's.", "its_parts_kJ_per_mol": {"ωB97M-V electronic energy": 87.8, "spin–orbit shift": 0.0, "PBE0-D3(BJ) zero-point energy": -18.5, "heating to 298 K": 0.7}, "PBE0-D3(BJ)_entropy_at_298_K_J_per_mol_K": 157, "ωB97M-V_Gibbs_energy_at_1_bar_kJ_per_mol": {"298 K": 23, "500 K": -11, "700 K": -46}, "D3(BJ)_dispersion's_part_of_PBE0's_value_kJ_per_mol": 7.9}, "barrier": {"path": "One step, in the reactant's spin, in which a hydrogen moves from the ligand's β carbon to the centre, through a four-membered ring. No other mechanism was searched, and one may be faster.", "search": "It's the lowest found in 24 tries with the learned potential OrbMol-v2, refined in PBE0-D3(BJ). Only the potential's own saddle, which lies close by, was followed downhill to both sides.", "check_against_measurements": "This reaction counts as unchecked, as the check had too few cases like it. A check on 9 measured activation energies (of β-hydride elimination from alkyls of B, Al and Ga, and of the decay of SiH4, Si2H6 and GeH4) missed its marks, as only 5 gave a saddle in PBE0. With ωB97M-V added for such saddles, 9 of the same cases give one, and ωB97M-V is off by a mean of 10 kJ/mol (6.3%), and most on Si2H6, whose saddle lies under its products. Its changes between like molecules are 83% off, and too few are clear for a verdict.", "from_the_separate_reactants_to_the_saddle_without_tunnelling": {"enthalpy_at_298_K_kJ_per_mol": {"ωB97M-V": 132.5, "PBE0-D3(BJ)": 124.1, "r²SCAN-D4": 109.2, "ωB97M(2)": 139.0, "CCSD(T)": 134.5}, "agreement": "The 5 values agree on its sign. They span 30 kJ/mol, or 22% of ωB97M-V's.", "its_parts_kJ_per_mol": {"ωB97M-V electronic energy": 147.5, "spin–orbit shift": 0.0, "PBE0-D3(BJ) zero-point energy": -14.3, "heating to 298 K": -0.7}, "PBE0-D3(BJ)_entropy_at_298_K_J_per_mol_K": -1, "ωB97M-V_Gibbs_energy_at_1_bar_kJ_per_mol": {"298 K": 133, "500 K": 133, "700 K": 134}, "D3(BJ)_dispersion's_part_of_PBE0's_value_kJ_per_mol": -2.4}, "saddle_in_PBE0-D3(BJ)": {"imaginary_wavenumber_cm⁻¹": 811, "breaking": [{"bond": "C–H", "length_Å": 1.656, "order": 0.43}, {"bond": "Mg–C", "length_Å": 2.237, "order": 0.09}], "forming": [{"bond": "Mg–H", "length_Å": 1.804, "order": 0.14}], "moving_hydrogen's_intrinsic_charge_e": -0.42, "centre's_intrinsic_charge_e": 1.48, "atoms_Å": "Mg 0.000 0.000 0.000; C -0.572 2.341 -1.807; C -1.266 1.740 -0.612; C -2.136 0.653 -0.744; H -1.207 3.053 -2.350; H -0.284 1.576 -2.539; H 0.340 2.876 -1.531; H -1.353 2.348 0.284; H -1.511 -0.859 -0.485; H -2.432 0.308 -1.729; H -2.892 0.475 0.012; C 2.104 -0.778 2.072; C 1.995 -0.188 0.669; C 2.741 1.140 0.585; H 3.153 -0.878 2.387; H 1.650 -1.770 2.146; H 1.619 -0.144 2.822; H 2.475 -0.890 -0.025; H 2.294 1.900 1.233; H 2.755 1.551 -0.428; H 3.789 1.036 0.905"}}, "rates": {"method": "Transition-state theory for this one path, with no tunnelling or recrossing. It's capped where the step or its reverse would outrun the collisions of hard spheres 5 Å across. It's the forward rate alone, in the high-pressure limit, so a small molecule at a reactor's pressure can be far slower, and a surface far faster. The rates aren't checked against measurements, and an error of 10 kJ/mol changes one 8-fold at 300 °C. The methods share their entropies, whose error can be tenfold too, and isn't in the spread.", "200 °C": {"log10_of_the_rate_per_s": {"ωB97M-V": -1.7, "PBE0-D3(BJ)": -0.8, "r²SCAN-D4": 0.9, "ωB97M(2)": -2.4, "CCSD(T)": -1.9}, "spread_across_methods_in_powers_of_ten": 3.3, "in_ωB97M-V": {"set_by": "the saddle", "ΔH_kJ_per_mol": 132, "log10_of_the_prefactor_of_exp(−ΔH/RT)_per_s": 12.9}}, "300 °C": {"log10_of_the_rate_per_s": {"ωB97M-V": 0.9, "PBE0-D3(BJ)": 1.7, "r²SCAN-D4": 3.0, "ωB97M(2)": 0.3, "CCSD(T)": 0.7}, "spread_across_methods_in_powers_of_ten": 2.7, "in_ωB97M-V": {"set_by": "the saddle", "ΔH_kJ_per_mol": 132, "log10_of_the_prefactor_of_exp(−ΔH/RT)_per_s": 13.0}}, "400 °C": {"log10_of_the_rate_per_s": {"ωB97M-V": 2.8, "PBE0-D3(BJ)": 3.4, "r²SCAN-D4": 4.6, "ωB97M(2)": 2.3, "CCSD(T)": 2.6}, "spread_across_methods_in_powers_of_ten": 2.3, "in_ωB97M-V": {"set_by": "the saddle", "ΔH_kJ_per_mol": 132, "log10_of_the_prefactor_of_exp(−ΔH/RT)_per_s": 13.0}}}, "species": [{"species": "Mg(iPr)2", "name": "diisopropylmagnesium", "formula": "C6H14Mg", "spin": "singlet", "starts_relaxed": {"by the learned potential": 32, "by DFT, until clearly higher": 3}, "in_PBE0-D3(BJ)": {"bonds_to_the_centre": [{"ligand": "iPr", "count": 2, "distances_Å": {"Mg–C": 2.119}, "bond_order": 0.47, "relaxed_force_constant_N_per_m": 140, "ligand's_intrinsic_charge_e": -0.67}], "angles_degrees": {"C–Mg–C": [179]}, "centre's_charge_e": {"intrinsic": 1.33, "Bader": 1.51}, "dipole_moment_D": 0.43, "highest_filled_level_eV": -5.58, "orbital_gap_eV": 4.88, "zero_point_energy_kJ_per_mol": 481.4, "entropy_at_298_K_J_per_mol_K": 435, "strongest_harmonic_infrared_bands_[cm⁻¹,km/mol]": [[567, 45], [2976, 370], [2993, 56], [3045, 151], [3082, 156]], "atoms_Å": "Mg 0.000 0.000 0.000; C -2.373 -0.157 -1.913; C -1.815 0.737 -0.808; C -2.876 0.980 0.263; H -3.304 0.251 -2.335; H -2.618 -1.159 -1.544; H -1.675 -0.284 -2.746; H -1.575 1.709 -1.260; H -3.155 0.055 0.780; H -3.805 1.382 -0.168; H -2.549 1.688 1.030; C 1.535 -1.784 1.939; C 1.793 -0.748 0.847; C 2.702 0.360 1.373; H 2.473 -2.178 2.357; H 0.962 -2.643 1.579; H 0.980 -1.359 2.783; H 2.329 -1.255 0.032; H 2.227 0.932 2.178; H 2.987 1.077 0.597; H 3.635 -0.043 1.793"}}, {"species": "MgH(iPr)", "name": "hydrido(isopropyl)magnesium", "formula": "C3H8Mg", "spin": "singlet", "starts_relaxed": {"by the learned potential": 24, "by DFT, until clearly higher": 1}, "in_PBE0-D3(BJ)": {"bonds_to_the_centre": [{"ligand": "H", "count": 1, "distances_Å": {"Mg–H": 1.713}, "bond_order": 0.53, "relaxed_force_constant_N_per_m": 144, "ligand's_intrinsic_charge_e": -0.61}, {"ligand": "iPr", "count": 1, "distances_Å": {"Mg–C": 2.112}, "bond_order": 0.44, "relaxed_force_constant_N_per_m": 144, "ligand's_intrinsic_charge_e": -0.67}], "angles_degrees": {"C–Mg–H": [179]}, "centre's_charge_e": {"intrinsic": 1.28, "Bader": 1.52}, "dipole_moment_D": 0.51, "highest_filled_level_eV": -6.05, "orbital_gap_eV": 5.53, "zero_point_energy_kJ_per_mol": 253.6, "entropy_at_298_K_J_per_mol_K": 328, "strongest_harmonic_infrared_bands_[cm⁻¹,km/mol]": [[313, 96], [334, 235], [376, 114], [1592, 331], [2981, 154]], "atoms_Å": "Mg 0.000 0.000 0.000; H -0.401 -0.294 1.639; C 2.014 0.443 -2.241; C 0.505 0.380 -2.016; C -0.165 1.639 -2.563; H 2.259 0.619 -3.299; H 2.479 1.260 -1.679; H 2.525 -0.479 -1.947; H 0.121 -0.473 -2.592; H 0.091 1.810 -3.618; H -1.256 1.598 -2.503; H 0.151 2.538 -2.023"}}, {"species": "propene", "name": "propene", "formula": "C3H6", "smiles": "C=CC", "spin": "singlet"}], "run_times": ["search over shapes, conformers and spins, with the learned potential OrbMol-v2, 3 runs (9 to 21 atoms): 18 to 90 s each on 4 vCPUs (AMD EPYC).", "PBE0-D3(BJ) relaxations and vibrations, in the DFT code (21 atoms): 200 s on 8 vCPUs (AMD EPYC).", "single points in four functionals, with PBE0's charges and bond orders, in the DFT code, 2 runs (21 atoms): 102 to 116 s each on 8 vCPUs (AMD EPYC).", "PBE0-D3(BJ) relaxations and vibrations, in the DFT code, 2 runs (9 to 12 atoms): 12 to 85 s each on 4 vCPUs (AMD EPYC).", "single points in four functionals, with PBE0's charges and bond orders, in the DFT code, 2 runs (9 to 12 atoms): 27 to 84 s each on 4 vCPUs (AMD EPYC).", "CCSD(T) in a triple-zeta basis, and MP2 in a quadruple-zeta one, in the DFT code, 2 runs (21 atoms): 285 to 332 s each on 16 vCPUs (AMD EPYC).", "CCSD(T) in a triple-zeta basis, and MP2 in a quadruple-zeta one, in the DFT code, 2 runs (9 to 12 atoms): 7 to 51 s each on 8 vCPUs (AMD EPYC).", "search for the saddle point, with the learned potential OrbMol-v2 (21 atoms): 343 s on 4 vCPUs (AMD EPYC).", "PBE0-D3(BJ) saddle search and vibrations, in the DFT code (21 atoms): 116 s on 8 vCPUs (AMD EPYC)."]}